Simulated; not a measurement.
{"formula": "SrEr2S4", "space_group": "Pnma", "property": "dielectric response", "method": {"name": "r²SCAN perturbation theory, at 0 K", "program": "our DFT code", "known_error": "In our tests against measurements, in r²SCAN, electronic permittivities of main-group and closed-shell compounds were typically 4% too high (65 crystals), and static ones under 20 were 4% off (85, mostly measured at room temperature), but no tested crystal had 4f in the core without being an oxide."}, "notes": ["The indices and the reflectance, at normal incidence, hold well below the gap and above the vibrations, and the polarisability is by Clausius and Mossotti's relation. A single permittivity is a mean over directions, and the single index and the reflectance follow from the mean electronic permittivity. The principal indices are listed lowest first, and the birefringence is their spread.", "Tensors have x along a and y in the plane of a and b, and a Born tensor is that of the atom at its site's listed position, with a row for each direction of the field. An element's sites are numbered in the structure's order.", "The listed frequencies are harmonic, at Γ and transverse, with each degenerate set given once. Stability away from Γ wasn't calculated.", "The remaining notes are on the crystal's structure and ground state.", "Er is calculated as trivalent, with its 4f electrons held in the core, so their moment and levels are left out. Its PAW file is pslibrary's, regenerated with an added f projector that was set by agreement with VASP.", "The gap in r²SCAN is usually too narrow, but the 4f levels that are left out, above all Pr's and Tb's, can really lie inside a wide gap, and make the real one narrower still."], "structure": {"cell": {"a": 11.975, "b": 3.95, "c": 14.222}, "sites": [["Sr", "4c", 0.2412, 0.25, 0.1627], ["Er", "4c", 0.0649, 0.25, 0.3895], ["Er", "4c", 0.0819, 0.25, 0.8999], ["S", "4c", 0.0867, 0.25, 0.5773], ["S", "4c", 0.2941, 0.25, 0.8288], ["S", "4c", 0.3722, 0.25, 0.5276], ["S", "4c", 0.475, 0.25, 0.2841]], "relaxed_in": "r²SCAN", "starting_structure": "a calculated one from the Materials Project"}, "values": {"static_permittivity": 15.2, "electronic_permittivity": 5.48, "ionic_permittivity": 9.69, "refractive_index": 2.34, "principal_refractive_indices": [2.297, 2.355, 2.372], "birefringence": 0.074, "reflectance_below_the_gap": 0.161, "electronic_polarisability_Å3_per_formula_unit": 24.1, "static_permittivity_tensor": [[15.7, 0, 0], [0, 15.4, 0], [0, 0, 14.4]], "electronic_permittivity_tensor": [[5.28, 0, 0], [0, 5.63, 0], [0, 0, 5.54]], "born_charges_e": [{"site": "Sr", "mean": 2.6, "tensor": [[2.81, 0, 0.01], [0, 2.37, 0], [0.12, 0, 2.62]]}, {"site": "Er1", "mean": 3.85, "tensor": [[3.25, 0, -0.2], [0, 4.12, 0], [-0.06, 0, 4.18]]}, {"site": "Er2", "mean": 3.76, "tensor": [[3.39, 0, -0.4], [0, 4.3, 0], [-0.29, 0, 3.6]]}, {"site": "S1", "mean": -2.51, "tensor": [[-2.29, 0, -0.08], [0, -2.75, 0], [0.06, 0, -2.48]]}, {"site": "S2", "mean": -2.57, "tensor": [[-2.95, 0, -0.09], [0, -2.74, 0], [-0.1, 0, -2.03]]}, {"site": "S3", "mean": -2.53, "tensor": [[-2.23, 0, 0.08], [0, -2.76, 0], [-0.03, 0, -2.6]]}, {"site": "S4", "mean": -2.61, "tensor": [[-1.98, 0, 0.48], [0, -2.54, 0], [0.59, 0, -3.3]]}], "infrared_active_frequencies_cm-1": [44, 53, 58, 64, 74, 91, 95, 101, 112, 123, 134, 138, 143, 145, 185, 189, 189, 197, 208, 210, 215, 226, 239, 242, 245, 263, 282, 285, 300, 305, 334, 336], "permittivity_that_each_adds": [0.26, 0.01, 0.02, 0.09, 0.02, 0.01, 0.06, 0.36, 0.82, 0.21, 0.11, 0.24, 0.29, 0.01, 1.92, 3.16, 0.0, 0.04, 1.12, 0.08, 0.01, 0.14, 0.02, 0.47, 0.01, 0.13, 0.01, 0.01, 0.0, 0.0, 0.0, 0.06], "other_optical_frequencies_cm-1": [43, 48, 51, 57, 65, 66, 70, 72, 79, 80, 83, 87, 88, 88, 101, 106, 118, 121, 126, 138, 141, 150, 154, 189, 195, 195, 198, 201, 217, 218, 219, 220, 223, 224, 224, 225, 230, 231, 238, 238, 238, 256, 264, 266, 290, 291, 308, 342, 350], "highest_polar_longitudinal_frequency_cm-1": 354}, "ground_state": {"method": "r²SCAN", "program": "our DFT code", "energy_above_hull_meV_per_atom": 0, "magnetic_order_without_4f_moments": "none"}, "notes_on_the_results": {"notes": ["Of the 9.69 that the ions add to the mean permittivity, 3.16 comes from the vibration at 189 cm⁻¹ (kinetic energy 77% S and 16% Er), 1.92 from that at 185 cm⁻¹ (77% S and 22% Er) and 1.12 from that at 208 cm⁻¹ (86% S and 14% Er). The lowest vibration that adds 0.1 or more is at 44 cm⁻¹ (71% Er and 23% S), and adds 0.26. The polar vibrations' mean frequency, weighted by what each adds and taken over inverse squares, is 138 cm⁻¹.", "The lowest optical vibration's kinetic energy is 70% Er, 19% S and 11% Sr, and the highest one's 93% S.", "The structure's symmetry forbids piezoelectricity."]}, "run_times": {"this_property": ["Our DFT code, r²SCAN DFPT Γ-point phonons, permittivity and Born charges with their ground state (28 atoms, 24 k-points, 160-point k-mesh for the field's response in a reduced basis): 30 min on 16 vCPUs (Intel Xeon)."]}}